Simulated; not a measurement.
{"formula": "MnSc2S4", "space_group": "Fd-3m", "property": "relaxed structure and formation energy", "method": {"name": "r²SCAN", "program": "dft", "known_error": "On compounds other than oxides and halides in our tests, it missed measured formation enthalpies by 0.06 eV per atom and volumes by 1.6% on average. Its competing phases and elements may have used any of our builds. Put on one zero, their energies agreed within 0.13 meV per atom in nine of ten, but about one magnetic run in fifty ended in another state."}, "notes": ["A learned potential took the relaxation's first steps, and DFT finished it. No distortion of lower symmetry was looked for, except any that an order of spins or orbitals brings, so the crystal may be unstable against one.", "The hull is built from a list of measured and predicted phases of these elements, in the same method. Most of those were relaxed by a learned potential and then loosely by DFT, which in a few left the potential's cell as it was.", "In our tests the cohesive energies of 22 transition metals missed by 0.4 eV per atom on average, and a compound carries its elements' errors in proportion.", "Our list of phases has no other structure of this formula, so none was compared.", "Its gap is called direct or indirect in the zone of the magnetic cell, which is twice as large as the crystal's primitive cell and folds its bands.", "r²SCAN can choose the wrong magnetic order, or give one to a crystal that really has none."], "caution": "Some of these results are doubtful; see the notes after them.", "structure": {"origin_choice": 2, "cell": {"a": 10.605}, "sites": [["Mn", "8a", 0.125, 0.125, 0.125], ["Sc", "16d", 0.5, 0.5, 0.5], ["S", "32e", 0.2566, 0.2566, 0.2566]], "relaxed_in": "r²SCAN", "before_relaxation": {"source": "a measured one from the Crystallography Open Database", "space_group": "Fd-3m", "origin_choice": 2, "cell": {"a": 10.606}, "sites": [["Mn", "8a", 0.125, 0.125, 0.125], ["Sc", "16d", 0.5, 0.5, 0.5], ["S", "32e", 0.2574, 0.2574, 0.2574]]}}, "values": {"formation_energy_eV_per_atom": -1.904, "energy_above_hull_meV_per_atom": 0, "cohesive_energy_eV_per_atom": 5.2, "band_gap_eV": 1.59, "gap_is_direct": true, "least_direct_gap_eV": 1.59, "density_g_per_cm3": 3.04, "volume_Å3_per_atom": 21.3, "magnetic_order": "antiferromagnetic", "kind_of_order_is_decided_in_this_method": true, "net_moment_μB_per_formula_unit": 0.0, "dimensions_of_bonding": 3, "is_polar": false, "nearest_neighbours_Å": {"Mn–S": 2.42, "Sc–S": 2.58}, "neighbours": {"Mn": "4 S at 2.42 Å [MnS₄ tetrahedron]", "Sc": "6 S at 2.58 Å [ScS₆ octahedron, angles 87 to 93°]", "S": "1 Mn at 2.42 Å and 3 Sc at 2.58 Å"}, "shortest_distances_of_other_pairs_Å": {"Sc–Sc": 3.75}, "lowest_mixture_of_other_formulas": [{"formula": "Sc2S3", "space_group": "Fddd", "share_of_atoms": 0.714, "formation_energy_eV_per_atom": -2.197, "structure_is_from": "the Materials Project"}, {"formula": "MnS", "space_group": "F-43m", "share_of_atoms": 0.286, "formation_energy_eV_per_atom": -1.12, "structure_is_from": "the Materials Project"}], "energy_above_that_mixture_meV_per_atom": -14}, "measured": ["Measured at an unlisted temperature: a = 10.606 Å (Reil et al., Journal of Alloys and Compounds 334, 92, 2002; COD 1532031). The relaxed volume is the same. In the measured cell, the relaxed fractional coordinates put every atom within 0.02 Å of its measured place.", "The measured magnetic order is antiferromagnetic, helical, k = (0.75, 0.75, 0), at 1.38 K, by neutron diffraction, on a single crystal (Gao et al., arXiv:1605.04199, 2016).", "The measured Néel temperature is about 2.3 K (quoted by Gao et al., arXiv:1605.04199, 2016).", "The measured Weiss temperature is −22.9 K (quoted by Guratinder et al., arXiv:2204.00677, 2022).", "A real order can be non-collinear, or repeat over a longer distance than any of the few arrangements that are calculated.", "Measured: density 3.03 g/cm³ (spinel, X-ray density, X-ray diffraction).", "Measured: density 3.03 g/cm³ (spinel).", "Measured: volume 21.30 Å³/atom (diffraction)."], "notes_on_the_results": {"notes": ["Through its 4 S, Mn shares corners with 12 Sc. Through its 6 S, Sc shares edges with 6 Sc, and corners with 6 Mn.", "The formation energy is relative to antiferromagnetic δ-Mn (lower in r²SCAN than its usual form), hcp Sc (ferromagnetic in r²SCAN, unlike the real metal; the moments lower that metal by about 40 meV per Sc atom) and orthorhombic S₈.", "The MnS in the mixture lies 45 meV per atom below its usual form, which is in space group Fm-3m (COD 9008675).", "The relaxed crystal is itself among the listed phases, one from the Materials Project, and the Materials Project or the COD lists a sample in its space group.", "Without a U, the gap in r²SCAN of a compound with moments on an open d shell can be several times too narrow."]}, "run_times": {"relaxation_and_ground_state": ["r²SCAN single point, 5 runs (14 atoms, spin-polarised): from 7 s (3×3×3 k-mesh) to 11 s (128 k-points) on 4 vCPUs, summing to 41 s.", "r²SCAN single point, 5 runs (spin-polarised): from 4 s (14 atoms, 5×5×5 k-mesh) to 20 s (28 atoms, 64 k-points) on 16 vCPUs (AMD EPYC), summing to 48 s.", "r²SCAN relaxation (14 atoms, 4×4×4 k-mesh, spin-polarised, 5 steps): 15 s on 4 vCPUs (AMD EPYC).", "r²SCAN single point with band energies (28 atoms, 64 k-points, bands at 42 k-points, spin-polarised): 31 s on 16 vCPUs (AMD EPYC).", "r²SCAN single point with band energies (28 atoms, 64 k-points, bands at 4 k-points, spin-polarised): 3 s on one H100 GPU.", "Together these used 25 vCPU-minutes and 3 s of an H100."]}}